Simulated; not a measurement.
{"formula": "BaCuZnF7", "space_group": "P2_1/c", "property": "band gap", "method": {"name": "HSE06, without phonons or spin–orbit coupling", "program": "dft", "known_error": "In our tests on 44 magnetic insulators of 3d metals, HSE06 missed the measured gap, mostly an edge of absorption, by 0.7 eV on average, and was usually too wide."}, "notes": ["Excitations within a partly filled d shell can absorb light far below this gap.", "Coordinates of k are in the reciprocal axes of the conventional cell.", "The remaining notes are on the crystal's structure and ground state.", "r²SCAN can choose the wrong magnetic order, or give one to a crystal that really has none."], "values": {"band_gap_eV": 3.23, "gap_type": "direct", "valence_top_at": "zone-boundary point k = (0.5, 0.5, 0)", "conduction_bottom_at": "zone-boundary point k = (0.5, 0.5, 0)", "least_direct_gap_eV": 3.23}, "structure": {"cell": {"a": 5.52, "b": 9.822, "c": 9.495, "beta": 93.06}, "sites": [["Ba", "4e", 0.2415, 0.1819, 0.0002], ["Cu", "4e", 0.305, 0.614, 0.1871], ["Zn", "4e", 0.1965, 0.6011, 0.8113], ["F", "4e", 0.0253, 0.7067, 0.2483], ["F", "4e", 0.1174, 0.5437, 0.6232], ["F", "4e", 0.1388, 0.0467, 0.6301], ["F", "4e", 0.2394, 0.691, 0.0029], ["F", "4e", 0.3853, 0.5433, 0.3646], ["F", "4e", 0.3948, 0.0558, 0.3776], ["F", "4e", 0.4767, 0.724, 0.7463]], "relaxed_in": "r²SCAN", "starting_structure": "a calculated one from the Materials Project"}, "ground_state": {"method": "r²SCAN", "program": "dft", "energy_above_hull_meV_per_atom": 0, "band_gap_eV": 1.43, "magnetic_order": "antiferromagnetic"}, "run_times": {"this_property": ["HSE06 single point with band energies (40 atoms, 16 k-points, bands at 4 k-points, spin-polarised): 98 s on 32 vCPUs (AMD EPYC)."]}}